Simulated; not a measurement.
{"formula": "Na2VAs2", "space_group": "Ibam", "property": "magnetocrystalline anisotropy and orbital moments", "method": {"name": "r²SCAN with spin–orbit coupling, in the projected form, by second variation", "program": "dft", "known_error": "Our tests hardly cover such a crystal, and so don't give its error. r²SCAN has no unique form for spins that can tilt. On 60 random magnets with small cells, in the DFT code but with older PAW data and coarser k-meshes, the spin–orbit part in its multicollinear form, which we trust less, differed from the projected form's by a median of 21%, and had the other sign for 6. In the projected form, second variation came within 10% of self-consistent runs for 56 of the 58 of those that had both."}, "notes": ["In the calculated order, spins are parallel out to 5.98 Å, and opposed in all of the V–V pairs at 6.49 Å and in half at 6.99 Å. The real crystal's pattern can be another.", "None of the insulators with first-row d³ or high-spin d⁵ ions that we set against measurement had a measured anisotropy over 0.3 meV per magnetic atom. Where the calculated one was larger, PBE and r²SCAN have differed by as much as a factor of two or three.", "The anisotropy is for 0 K, and includes the dipolar energy. We haven't tested the orbital moments against measurements.", "The remaining notes are on the crystal's structure and ground state.", "r²SCAN can choose the wrong magnetic order, or give one to a crystal that really has none."], "caution": "Some of these results are doubtful; see the notes after them.", "values": {"anisotropy_constant_MJ_per_m3": 0.59, "anisotropy_energy_meV_per_magnetic_atom": 0.44, "easy_axis": "c", "direction_is_clear_of_the_known_error": null, "orbital_moments_μB": {"spins along c": {"V": -0.038, "As": 0.008}, "spins along [0.23 1 0]": {"V": -0.01, "As": 0.006}}}, "structure": {"cell": {"a": 6.486, "b": 12.392, "c": 5.985}, "sites": [["Na", "8j", 0.1678, 0.3485, 0], ["V", "4a", 0, 0, 0.25], ["As", "8j", 0.2065, 0.1056, 0]], "relaxed_in": "r²SCAN", "starting_structure": "a calculated one from the Alexandria database"}, "ground_state": {"method": "r²SCAN", "program": "dft", "energy_above_hull_meV_per_atom": 0, "magnetic_order": "antiferromagnetic"}, "notes_on_the_results": {"notes": ["These values may be far off, even in sign, since it is an insulator whose V has 0 of one spin's d orbitals, and none of the other's, over 80% full.", "Spin–orbit coupling is added to the collinear state by second variation. In r²SCAN the spin moments within atomic spheres are V ±1.34, As ±0.14 μB. Without spin–orbit coupling, and on a rough k-mesh, the gap is about 0.3 eV.", "The easiest direction comes out as c. Spins along [0.23 1 0] cost 0.44 meV per magnetic atom more, and along [1 −0.06 0], the hardest, 0.45. The barrier between the first two is K = 0.59 MJ/m³, to within about 0.01 from the k-points and their smearing. The order has less symmetry than the crystal, and this is for the domain whose spins are reversed by the shortest step along [1 −1 1] and kept by that along [111].", "In meV per magnetic atom, the energy along [0.23 1 0] less that along c is made of +0.43 from spin–orbit coupling in second variation and +0.02 from the dipolar fields between the atoms (without a sample's shape). Half the change in each element's spin–orbit energy is Na +0.00, V +0.08, As +0.34. That splits what two elements cause together equally between them, and would add up to the first part if second order were exact.", "Orbital moments are means over a site's atoms, projected on orthogonalised (Löwdin) atomic orbitals, in second variation, and positive where parallel to the atom's spin.", "The dipolar part is summed over the spin density of the run without spin–orbit coupling. It leaves out each atom's field on itself, taking an atom to be all the points that lie nearest to it. With touching spheres as the atoms, it would be +0.01 meV per magnetic atom, in place of +0.02.", "In its projected form, r²SCAN sees the spin density only along the direction that is being tested, so a tilt of the spins away from that direction has no exchange field.", "The finest k-mesh has 400 points, with a smearing of 0.05 eV. The directions are compared by their free energies at that smearing. The PAW data and the cutoff, of 429 eV, are the defaults of the DFT code.", "The remaining notes are on the crystal's structure and ground state.", "Calculated moments can open a gap as narrow as this crystal's in one that is really a metal, as r²SCAN's do in TaSe₂, though a real gap may also be wider."]}, "run_times": {"this_property": ["r²SCAN single point (20 atoms, 50 k-points, spin-polarised): 15 s on 8 vCPUs (Intel Xeon).", "NumPy and SciPy, dipolar sum over the spin density: 8 s on 8 vCPUs (Intel Xeon).", "r²SCAN single point with force-theorem magnetic anisotropy, continued from the converged state, 2 runs (20 atoms, 50 k-points, spin-polarised): 55 s and 3.2 min (400-point k-mesh for the non-self-consistent bands) on 8 vCPUs (Intel Xeon).", "Together these used 36 vCPU-minutes."]}}